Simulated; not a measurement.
{"formula": "YScFe4", "space_group": "F-43m", "property": "Bader charges", "method": {"name": "r²SCAN, with Bader's analysis of the density", "program": "our DFT code", "known_error": "In our tests on over 100 crystals, our DFT code's and VASP's mean charges of an element differed by 0.01 e in the median, and by about 0.3 e at most, in perchlorates, where our DFT code's match a calculation with all the electrons."}, "notes": ["A Bader charge is not an oxidation state: in a salt it's usually smaller, and in an alloy it also counts how the atoms share the space.", "Our own script averages the atoms' charges, and gives any maximum of the density on a bond between two like atoms of a non-metal or metalloid to those atoms.", "Electrons between the atoms, as in an electride, count as an atom's unless the density has a maximum there.", "The remaining notes are on the crystal's structure and ground state.", "r²SCAN puts the magnetic metals Cr, Fe and Co too low in energy beside many of their compounds, so one that has been made can seem unstable, most of all where that element is among its competing phases.", "r²SCAN can give a metal moments that are too large, or that the real one lacks, and can choose the wrong order."], "values": {"mean_charges_e": {"Y": 1.42, "Sc": 1.39, "Fe": -0.7}, "mean_basin_volumes_Å3": {"Y": 14.8, "Sc": 11.6, "Fe": 16.8}}, "structure": {"cell": {"a": 7.21}, "sites": [["Y", "4a", 0, 0, 0], ["Sc", "4c", 0.25, 0.25, 0.25], ["Fe", "16e", 0.6248, 0.6248, 0.6248]], "relaxed_in": "r²SCAN", "starting_structure": "a calculated one from the Materials Project"}, "ground_state": {"method": "r²SCAN", "program": "our DFT code", "energy_above_hull_meV_per_atom": 44, "magnetic_order": "ferrimagnetic"}, "run_times": {"this_property": ["Our DFT code, r²SCAN single point with Bader charges (6 atoms, 1,024 k-points, spin-polarised): 32 s on 4 vCPUs (AMD EPYC)."]}}